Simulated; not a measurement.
{"title": "Oxidant's insertion, on hydroxylated α-Al₂O₃(0001), with 15.3 bridging OH per nm²: first AlMe₃ monomer binds at O–H and loses Me as CH₄; and in this step N₂O puts one oxygen into the grafted atom's bond to Me", "sort": "oxidant's insertion", "process": "Steps of this sort occur in a co-reactant's half-cycle of atomic layer deposition. These molecules and this surface are one of many combinations that were calculated for comparison, and need not be a working process.", "equation": "O–AlMe₂* + N₂O → O–AlMe(OMe)* + N₂", "notation": "A star marks what is bound to the surface. The atoms before a grafted atom count the surface's hydrogens that its ligands have taken, and it may be bonded to more. Me is methyl.", "surface": "hydroxylated α-Al₂O₃(0001), with 15.3 bridging OH per nm², carrying the product of O–H* + AlMe₃ → O–AlMe₂* + CH₄. Its Al atom is bonded to one O and one OH of the face's own", "molecules": ["AlMe₃, trimethylaluminium (TMA)", "N₂O, nitrous oxide"], "series": [{"series": "on several surfaces: first AlMe₃ monomer binds at X–H and loses Me as CH₄; and in this step N₂O puts one oxygen into the grafted atom's bond to Me", "what_changes": "the surface", "here": "hydroxylated α-Al₂O₃(0001), with 15.3 bridging OH per nm²"}, {"series": "on hydroxylated α-Al₂O₃(0001), with 15.3 bridging OH per nm²: first AlL₃ binds at O–H and loses L as HL; and in this step N₂O puts one oxygen into the grafted atom's bond to L", "what_changes": "the ligand L", "here": "Me"}, {"series": "on hydroxylated α-Al₂O₃(0001), with 15.3 bridging OH per nm²: first a precursor of Al binds at O–H and loses Me as CH₄; and in this step N₂O puts one oxygen into the grafted atom's bond to Me", "what_changes": "the rest of the precursor", "here": "AlMe₃ monomer"}, {"series": "on hydroxylated α-Al₂O₃(0001), with 15.3 bridging OH per nm²: first AlMe₃ monomer binds at O–H and loses Me as CH₄; and in this step a molecule puts one oxygen into the grafted atom's bond to Me", "what_changes": "the molecule", "here": "N₂O"}], "method": {"slab": "The slab was cut from the bulk crystal, with 4 Al–O₃–Al layers, of which the lowest is held. Each outer Al was replaced by three H. Its back is bare and relaxed. The cell has r²SCAN+rVV10's own lattice constants. For this record DFT relaxed all but the 35 held atoms of the slab's 162 (Al₅₀C₂H₂₆O₈₄), in a periodic cell of 12.58 by 12.58 Å at 120° (1.37 nm²) that is 25 Å high.", "dft": "Plane-wave PAW DFT in our DFT code, with a cutoff of 540 eV (around which the plane waves fade out), the Γ point alone, Gaussian smearing of 0.01 eV and a dipole correction. Each gas is one molecule in a box, at the same cutoff. Structures were converged on r²SCAN+rVV10's own forces, to 0.03 eV/Å unless a doubt says otherwise, by our optimiser, in which a learned potential only chooses the next point. Each energy is then a single point with a search for lower electronic states, magnetic ones included. The values in HSE06-D3(BJ), rev-vdW-DF2, RPBE and ωB97M-V are such single points on r²SCAN+rVV10's structures, and not those methods' own minima or saddles. RPBE has no dispersion term, so can put a state that dispersion binds, as it does a large adsorbed molecule, far too high.", "search": "Paths were searched with the potential PET-MAD (PET-MAD-S 1.6, learned from r²SCAN without spin), with D3(BJ) added. From 2 choices of reacting atoms it relaxed 224 poses with the bonds half made, tried to climb from 36 of them to saddles, and drove the bonds from 20 other starts, and found 7 paths, repeats included. A second learned potential made 180 further searches for saddles and relaxed 200 poses of the adsorbed gas. The path that is given began as the second potential's proposal. 6 of the lowest paths were then tried in DFT. The record gives one that runs downhill from the gas if there is one, and otherwise the lowest, preferring those without side reactions. Each saddle has a negative curvature in DFT, and was followed down on both sides. A lower path, or another reaction altogether, may exist. Any barrier between the gas and the path's start wasn't searched for in DFT.", "zero_point_terms": "They are harmonic, from the vibrations of 15 atoms at and around the reacting bonds, with all the others held. Each is for r²SCAN+rVV10's own states, and needn't suit a method whose value is between others.", "warnings": "The optimiser's points go through the program's interface for dynamics, which can warn of a trajectory's energy whenever the search jumps to an unrelated structure. A real change of electronic state at a given structure shows against its single point, and is then listed as a doubt."}, "known_errors": ["This sort of step hasn't been checked against measurements. Where 17 of our saddles' energies from the gas were set against experiments, mostly for small molecules on silicon and metals, r²SCAN+rVV10 was off by 0.38 eV on average (70% of their mean size), and too low in 16. On the same structures the error was 0.30 eV (55%) in rev-vdW-DF2, 0.28 eV (51%) in RPBE.", "In 97 random steps of this kind, searched with one potential, a second search with twice the tries found a path more than 0.1 eV lower, or one with no barrier, in 16, where barriers averaged 0.9 eV. Three slower ones hadn't ended, and neither search can find a mechanism that wasn't among its routes.", "On our structures, mostly of non-metals, VASP's single points repeated 133 of r²SCAN+rVV10's barriers to 0.008 eV on average (1% of their mean size), and 159 reaction energies to 0.012 eV (1%). A finer k-mesh moved such values by under 0.01 eV on average (under 1%), and by 0.17 eV at most.", "Energies are electronic ones, extrapolated to no smearing, with no zero-point, thermal or entropy terms and no spin–orbit coupling. They hold for this slab and coverage, and the slab's size wasn't varied for this case."], "reacting_bonds": {"site_and_mechanism": "with the oxygen entering the bond", "bonds_to_form": ["Al154–O165", "C159–O165"], "bonds_to_break": ["Al154–C159", "O165–N164"]}, "outcome": "One saddle was found on the path.", "values": [{"quantity": "barrier", "definition": "The energy of the saddle less that of the adsorbed complex. The path itself starts 0.14 eV above the latter, and no barrier between those two was calculated.", "eV": {"r²SCAN+rVV10": 1.49, "HSE06-D3(BJ)": 1.89, "rev-vdW-DF2": 1.38, "RPBE": 1.73, "ωB97M-V": 1.95}, "agreement": "The slab's 4 methods with dispersion span 0.57 eV, or 38% of r²SCAN+rVV10's value.", "zero_point_term_to_add_eV": {"r²SCAN+rVV10": -0.07}}, {"quantity": "saddle's energy from the gas", "definition": "The energy of the saddle less that of the reactants apart. It's negative where the saddle lies below the gas's level.", "eV": {"r²SCAN+rVV10": 1.13, "HSE06-D3(BJ)": 1.53, "rev-vdW-DF2": 1.08, "RPBE": 1.78, "ωB97M-V": 1.57}, "agreement": "The slab's 4 methods with dispersion agree on the sign, and span 0.49 eV, or 43% of r²SCAN+rVV10's value. RPBE, without dispersion, has the same sign as r²SCAN+rVV10.", "zero_point_term_to_add_eV": {"r²SCAN+rVV10": -0.05}}, {"quantity": "reverse barrier", "definition": "The energy of the saddle less that of the path's end.", "eV": {"r²SCAN+rVV10": 4.53, "HSE06-D3(BJ)": 5.03, "rev-vdW-DF2": 4.27, "RPBE": 4.46, "ωB97M-V": 5.57}, "agreement": "The slab's 4 methods with dispersion span 1.30 eV, or 29% of r²SCAN+rVV10's value.", "zero_point_term_to_add_eV": {"r²SCAN+rVV10": -0.1}}, {"quantity": "largest rise", "definition": "Each method's own largest rise from one state to a later one, between the reactants and the products, among the states that it calculated. In r²SCAN+rVV10 it's from the adsorbed complex to the saddle.", "eV": {"r²SCAN+rVV10": 1.49, "HSE06-D3(BJ)": 1.89, "rev-vdW-DF2": 1.38, "RPBE": 1.78, "ωB97M-V": 1.95}, "agreement": "The slab's 4 methods with dispersion span 0.57 eV, or 38% of r²SCAN+rVV10's value.", "zero_point_term_to_add_eV": {"r²SCAN+rVV10": -0.07}}, {"quantity": "adsorption energy", "definition": "The energy of the adsorbed complex less that of the reactants apart. It's negative where the gas binds, before it reacts. Only places near the reacting sites were searched.", "eV": {"r²SCAN+rVV10": -0.35, "HSE06-D3(BJ)": -0.35, "rev-vdW-DF2": -0.3, "RPBE": 0.05, "ωB97M-V": -0.38}, "agreement": "The slab's 4 methods with dispersion agree on the sign, and span 0.08 eV, or 23% of r²SCAN+rVV10's value. RPBE, without dispersion, has the opposite sign to r²SCAN+rVV10.", "zero_point_term_to_add_eV": {"r²SCAN+rVV10": 0.02}}, {"quantity": "reaction energy", "definition": "The energy of the products apart less that of the reactants apart. It's negative where the step releases energy. The surface after was relaxed from this path's end, and may not be in its lowest form.", "eV": {"r²SCAN+rVV10": -3.21, "HSE06-D3(BJ)": -3.3, "rev-vdW-DF2": -3.03, "RPBE": -2.72, "ωB97M-V": -3.81}, "agreement": "The slab's 4 methods with dispersion agree on the sign, and span 0.78 eV, or 24% of r²SCAN+rVV10's value. RPBE, without dispersion, has the same sign as r²SCAN+rVV10.", "zero_point_term_to_add_eV": {"r²SCAN+rVV10": 0.03}}, {"quantity": "reaction energy to the lowest product found", "definition": "The same equation's energy, to the lowest product of a separate search over sites and conformers, which a learned potential proposed and DFT relaxed. No path to that product was calculated. This case's series take this value. Its route or site, before it relaxed: with the oxygen entering the bond. In it Al154 is bonded to O165, O114, O128 and C155; C159 is bonded to H160, H161, H162 and O165; O165 is bonded to C159 and Al154.", "eV": {"r²SCAN+rVV10": -3.45, "HSE06-D3(BJ)": -3.56, "rev-vdW-DF2": -3.31, "RPBE": -3.11, "ωB97M-V": -4.03}, "agreement": "The slab's 4 methods with dispersion agree on the sign, and span 0.72 eV, or 21% of r²SCAN+rVV10's value. RPBE, without dispersion, has the same sign as r²SCAN+rVV10."}, {"quantity": "reaction energy before anything leaves", "definition": "The energy of the path's end less that of the reactants apart.", "eV": {"r²SCAN+rVV10": -3.39, "HSE06-D3(BJ)": -3.5, "rev-vdW-DF2": -3.2, "RPBE": -2.67, "ωB97M-V": -4.0}, "agreement": "The slab's 4 methods with dispersion agree on the sign, and span 0.80 eV, or 24% of r²SCAN+rVV10's value. RPBE, without dispersion, has the same sign as r²SCAN+rVV10.", "zero_point_term_to_add_eV": {"r²SCAN+rVV10": 0.04}}, {"quantity": "desorption energy of what leaves", "definition": "The energy of the products apart less that of the path's end. It includes the surface's relaxation afterwards, and no barrier to it was searched for.", "eV": {"r²SCAN+rVV10": 0.19, "HSE06-D3(BJ)": 0.2, "rev-vdW-DF2": 0.17, "RPBE": -0.05, "ωB97M-V": 0.19}, "agreement": "The slab's 4 methods with dispersion agree on the sign, and span 0.03 eV, or 16% of r²SCAN+rVV10's value. RPBE, without dispersion, has the opposite sign to r²SCAN+rVV10.", "zero_point_term_to_add_eV": {"r²SCAN+rVV10": -0.02}}], "rate_constants": {"about": "log₁₀ of rates in s⁻¹ over one saddle at one site, by harmonic transition-state theory. Each takes its method's energies, and r²SCAN+rVV10's quantum vibrations of the atoms that the zero-point terms cover, with those under 50 cm⁻¹ raised to that. The spread is that of the methods with dispersion. It isn't the whole error, since tunnelling, other paths, anharmonic motion and the other atoms' entropy are left out. None is given where a barrier is too low for the theory, or from a molecule that the method binds by under 3kT. They haven't been checked against measurements, and aren't rates of growth or etching.", "tables": [{"of": "From the gas over the saddle. It's for a free site and an ideal gas at 1 Torr, and holds while adsorbed molecules mostly desorb again. None is given where they would mostly fill the site.", "rates": [{"celsius": 100, "log10_per_second": {"r²SCAN+rVV10": -12.7, "HSE06-D3(BJ)": -18.1, "rev-vdW-DF2": -11.9, "RPBE": -21.5, "ωB97M-V": -18.6}, "spread_in_decades": 6.7}, {"celsius": 200, "log10_per_second": {"r²SCAN+rVV10": -9.5, "HSE06-D3(BJ)": -13.7, "rev-vdW-DF2": -8.9, "RPBE": -16.4, "ωB97M-V": -14.1}, "spread_in_decades": 5.2}, {"celsius": 300, "log10_per_second": {"r²SCAN+rVV10": -7.4, "HSE06-D3(BJ)": -10.9, "rev-vdW-DF2": -6.8, "RPBE": -13.1, "ωB97M-V": -11.2}, "spread_in_decades": 4.4}, {"celsius": 400, "log10_per_second": {"r²SCAN+rVV10": -5.8, "HSE06-D3(BJ)": -8.8, "rev-vdW-DF2": -5.4, "RPBE": -10.7, "ωB97M-V": -9.1}, "spread_in_decades": 3.7}]}, {"of": "From the adsorbed complex over the saddle. The molecule can desorb instead, so this doesn't rank gases by how readily they react.", "rates": [{"celsius": 100, "log10_per_second": {"r²SCAN+rVV10": -7.5, "HSE06-D3(BJ)": -12.9, "rev-vdW-DF2": -6.0, "RPBE": null, "ωB97M-V": -13.7}, "spread_in_decades": 7.7}, {"celsius": 200, "log10_per_second": {"r²SCAN+rVV10": -3.4, "HSE06-D3(BJ)": -7.6, "rev-vdW-DF2": -2.2, "RPBE": null, "ωB97M-V": -8.3}, "spread_in_decades": 6.1}, {"celsius": 300, "log10_per_second": {"r²SCAN+rVV10": -0.7, "HSE06-D3(BJ)": -4.2, "rev-vdW-DF2": 0.2, "RPBE": null, "ωB97M-V": -4.8}, "spread_in_decades": 5.0}, {"celsius": 400, "log10_per_second": {"r²SCAN+rVV10": 1.1, "HSE06-D3(BJ)": -1.8, "rev-vdW-DF2": 2.0, "RPBE": null, "ωB97M-V": -2.3}, "spread_in_decades": 4.3}]}, {"of": "Backwards from the path's end over the saddle. The molecule can desorb instead, so this doesn't rank gases by how readily they react.", "rates": [{"celsius": 100, "log10_per_second": {"r²SCAN+rVV10": -48.7, "HSE06-D3(BJ)": -55.5, "rev-vdW-DF2": -45.3, "RPBE": null, "ωB97M-V": -62.9}, "spread_in_decades": 17.6}, {"celsius": 200, "log10_per_second": {"r²SCAN+rVV10": -36.1, "HSE06-D3(BJ)": -41.5, "rev-vdW-DF2": -33.4, "RPBE": null, "ωB97M-V": -47.3}, "spread_in_decades": 13.9}, {"celsius": 300, "log10_per_second": {"r²SCAN+rVV10": -27.8, "HSE06-D3(BJ)": -32.3, "rev-vdW-DF2": -25.6, "RPBE": null, "ωB97M-V": -37.1}, "spread_in_decades": 11.5}, {"celsius": 400, "log10_per_second": {"r²SCAN+rVV10": null, "HSE06-D3(BJ)": -25.8, "rev-vdW-DF2": null, "RPBE": null, "ωB97M-V": -29.9}}]}]}, "states": {"about": "All of these are r²SCAN+rVV10's, unless a key names another method. An atom's number is its place in the cell, and a bonded neighbour is any atom within about 1.3 times the sum of the covalent radii, which at a saddle can be a mere contact. Energies count from the surface before the step, with any arriving gas far away. An imaginary wavenumber is from DFT's curvature along a direction that the optimiser's model gave, so its size is a lower limit. Stiff vibrations are the harmonic ones above 1300 cm⁻¹, of the atoms around the reacting bonds alone. A slab's gap and edges are those of the whole thin slab at its k-points, surface states and underside included, so they aren't the material's own. Where a molecule has no bound empty level, its LUMO is a state of its box. The dipole is the whole cell's, and is positive where its positive end is on top.", "in_order": [{"state": "the surface before the step", "is": "a minimum", "lengths_Å": {"Al154–C159": 2.01}, "bonded_neighbours_Å": {"Al154": "O114 1.78, O128 1.89, C155 1.99, C159 2.01", "C159": "H160 1.09, H162 1.10, H161 1.10, Al154 2.01"}, "bader_charges_e": {"Al154": 2.47, "C159": -0.71}, "gap_eV": {"r²SCAN+rVV10": 5.01, "HSE06-D3(BJ)": 5.56}, "band_edges_from_the_vacuum_eV": {"r²SCAN+rVV10": {"highest_filled": -5.92, "lowest_empty": -0.91}, "HSE06-D3(BJ)": {"highest_filled": -6.51, "lowest_empty": -0.95}}, "dipole_e_Å": 0.41}, {"state": "the arriving gas", "is": "a molecule of N₂O", "lengths_Å": {"O165–N164": 1.18}, "stiff_vibrations_per_cm": [1339, 2343], "bonded_neighbours_Å": {"N164": "N163 1.13, O165 1.18", "O165": "N164 1.18"}, "bader_charges_e": {"N164": 0.17, "O165": -0.36}, "homo_lumo_gap_eV": {"r²SCAN+rVV10": 7.43, "HSE06-D3(BJ)": 8.63}}, {"state": "the adsorbed complex", "is": "a minimum off the path, the lowest that was found with the gas whole, which may lie at another site", "energy_eV": -0.35, "lengths_Å": {"O165–N164": 1.18, "O165–H142": 2.24, "O165–H136": 2.37}, "bonded_neighbours_Å": {"H136": "O116 0.96", "H142": "O123 0.96", "N164": "N163 1.12, O165 1.18", "O165": "N164 1.18"}, "bader_charges_e": {"H136": 0.58, "H142": 0.58, "N164": 0.19, "O165": -0.39, "sum over the atoms from the gas": -0.01}, "gap_eV": {"r²SCAN+rVV10": 4.24, "HSE06-D3(BJ)": 5.31}, "dipole_e_Å": 0.43}, {"state": "the path's start", "is": "a minimum", "energy_eV": -0.21, "lengths_Å": {"Al154–O165": 3.51, "C159–O165": 3.32, "Al154–C159": 1.98, "O165–N164": 1.18}}, {"state": "the saddle", "is": "a saddle", "energy_eV": 1.13, "lengths_Å": {"Al154–O165": 1.95, "C159–O165": 2.25, "Al154–C159": 2.16, "O165–N164": 1.43}, "angles_deg": {"C159–Al154–O165": 66, "N164–O165–Al154": 114, "Al154–C159–O165": 53, "N164–O165–C159": 156}, "imaginary_wavenumber_per_cm": 692, "bonded_neighbours_Å": {"Al154": "O114 1.80, O165 1.95, O128 1.99, O121 2.19, C155 2.00, C159 2.16", "C159": "H160 1.08, H162 1.08, H161 1.10, Al154 2.16", "N164": "N163 1.13, O165 1.43", "O165": "N164 1.43, Al154 1.95"}, "bader_charges_e": {"Al154": 2.52, "C159": -0.37, "N164": 0.06, "O165": -0.61}, "gap_eV": {"r²SCAN+rVV10": 1.87, "HSE06-D3(BJ)": 2.39}, "dipole_e_Å": 0.13, "other_bonds_since_the_reactants": "O121–Al154 formed"}, {"state": "the path's end", "is": "a minimum", "energy_eV": -3.39, "lengths_Å": {"Al154–O165": 1.73, "C159–O165": 1.39, "Al154–C159": 2.93, "O165–N164": 3.23}, "bonded_neighbours_Å": {"Al154": "O165 1.73, O114 1.78, O128 1.93, C155 1.99", "C159": "H160 1.10, H161 1.10, H162 1.10, O165 1.39", "N164": "N163 1.09", "O165": "C159 1.39, Al154 1.73"}, "bader_charges_e": {"Al154": 2.53, "C159": 0.65, "N164": -0.03, "O165": -1.42}, "gap_eV": {"r²SCAN+rVV10": 3.83, "HSE06-D3(BJ)": 5.25}, "dipole_e_Å": 0.13}, {"state": "the surface after the step", "is": "a minimum", "lengths_Å": {"Al154–O165": 1.72, "C159–O165": 1.39, "Al154–C159": 2.93}, "bonded_neighbours_Å": {"Al154": "O165 1.72, O114 1.78, O128 1.93, C155 1.99", "C159": "H160 1.10, H161 1.10, H162 1.10, O165 1.39", "O165": "C159 1.39, Al154 1.72"}, "bader_charges_e": {"Al154": 2.53, "C159": 0.66, "O165": -1.42}, "gap_eV": {"r²SCAN+rVV10": 4.68, "HSE06-D3(BJ)": 5.45}, "band_edges_from_the_vacuum_eV": {"r²SCAN+rVV10": {"highest_filled": -5.85, "lowest_empty": -1.16}, "HSE06-D3(BJ)": {"highest_filled": -6.61, "lowest_empty": -1.16}}, "dipole_e_Å": 0.1}, {"state": "the leaving gas", "is": "a molecule of N₂", "stiff_vibrations_per_cm": [2431], "bonded_neighbours_Å": {"N164": "N163 1.09"}, "bader_charges_e": {"N164": 0.0}, "homo_lumo_gap_eV": {"r²SCAN+rVV10": 9.16, "HSE06-D3(BJ)": 10.84}}]}, "structures": {"about": "Positions in Å of the reacting groups and the atoms that hold them, with the vacuum along +z. The slab is periodic in its plane, so two bonded atoms may be printed a cell apart. The minima and saddles are r²SCAN+rVV10's.", "the path's start": "O114 1.62 6.58 12.62; O121 0.72 4.29 12.53; O128 3.25 4.62 12.80; Al154 2.09 5.61 14.04; C155 3.47 6.48 15.22; C159 0.76 4.82 15.27; H160 0.73 3.72 15.21; H161 0.91 5.07 16.32; H162 -0.24 5.16 14.98; N163 5.43 3.70 15.61; N164 4.40 3.24 15.63; O165 3.33 2.75 15.65", "the saddle": "O114 1.59 6.58 12.60; O121 0.72 4.32 12.63; O128 3.22 4.66 12.70; Al154 1.97 5.51 13.99; C155 3.26 6.45 15.19; C159 0.28 5.50 15.33; H160 0.54 5.63 16.38; H161 0.01 6.46 14.86; H162 -0.50 4.77 15.17; N163 4.14 3.40 15.70; N164 3.09 3.25 15.32; O165 1.83 3.90 15.09", "the path's end": "O114 1.62 6.59 12.63; O121 0.72 4.30 12.56; O128 3.26 4.64 12.78; Al154 2.18 5.63 14.03; C155 3.47 6.58 15.20; C159 0.06 4.13 15.37; H160 -0.17 3.99 16.44; H161 -0.78 4.67 14.92; H162 0.09 3.12 14.92; N163 4.18 3.05 16.20; N164 3.47 2.47 15.59; O165 1.26 4.80 15.23"}, "run_times": ["search for the lowest product with the learned potential PET-MAD and D3(BJ), 2 runs (165 to 167 atoms): 595 to 655 s each on 16 vCPUs (AMD EPYC).", "first guesses at the step's saddles with the learned potential PET-MAD and D3(BJ), 2 runs (165 to 167 atoms): 568 to 844 s each on 16 vCPUs (AMD EPYC, Intel Xeon).", "relaxations with a learned potential, and not DFT, 3 runs (162 to 165 atoms): 42 to 52 s each on one shared H100.", "checks of the proposed structures with the learned potential PET-MAD and D3(BJ), 3 runs (165 to 167 atoms): 36 to 187 s each on 8 vCPUs (AMD EPYC).", "r²SCAN+rVV10 relaxation in our DFT code, with the learned potential PET-MAD choosing the steps, 16 runs (154 to 165 atoms): 33 to 278 s each on 16 vCPUs (AMD EPYC, Intel Xeon).", "r²SCAN+rVV10 single point in our DFT code, with a search for lower electronic states, 19 runs (154 to 165 atoms): 41 to 312 s each on 16 vCPUs (AMD EPYC, AMD EPYC 9755, Intel Xeon).", "r²SCAN+rVV10 relaxation of a molecule in our DFT code, with the learned potential PET-MAD choosing the steps, 3 runs (2 to 13 atoms): 20 to 38 s each on 8 vCPUs (AMD EPYC, Intel Xeon).", "r²SCAN+rVV10 single point of a molecule in our DFT code, with a search for lower electronic states, 3 runs (2 to 13 atoms): 20 to 34 s each on 8 vCPUs (AMD EPYC, AMD EPYC 9755, Intel Xeon).", "search for the step's paths with the learned potential PET-MAD and D3(BJ) (165 atoms): 8,747 s on 16 vCPUs (Intel Xeon).", "searches for saddles and their ends with a learned potential, and not DFT, 3 runs (165 atoms): 45 to 442 s each on one shared H100.", "turning groups about their bonds, with no energies: 3 s on 4 vCPUs (AMD EPYC).", "r²SCAN+rVV10 search for saddles and their ends in our DFT code, with the learned potential PET-MAD choosing the steps (165 atoms): 2,371 s on 16 vCPUs (Intel Xeon).", "rev-vdW-DF2 single point in our DFT code, with a search for lower electronic states, 2 runs (162 to 163 atoms): 65 to 89 s each on 16 vCPUs (AMD EPYC, Intel Xeon).", "RPBE single point in our DFT code, with a search for lower electronic states, 2 runs (162 to 163 atoms): 48 to 64 s each on 16 vCPUs (AMD EPYC, Intel Xeon).", "HSE06-D3(BJ) single point in our DFT code, with a search for lower electronic states (163 atoms): 252 s on 16 vCPUs (Intel Xeon).", "ωB97M-V single point in our DFT code, with a search for lower electronic states (163 atoms): 611 s on 16 vCPUs (AMD EPYC).", "rev-vdW-DF2 single point of a molecule in our DFT code, with a search for lower electronic states, 2 runs (2 to 3 atoms): 18 to 30 s each on 8 vCPUs (AMD EPYC, Intel Xeon).", "RPBE single point of a molecule in our DFT code, with a search for lower electronic states, 2 runs (2 to 3 atoms): 5 to 11 s each on 8 vCPUs (AMD EPYC 9755, Intel Xeon).", "HSE06-D3(BJ) single point of a molecule in our DFT code, with a search for lower electronic states, 2 runs (2 to 3 atoms): 10 to 22 s each on 8 vCPUs (AMD EPYC, AMD EPYC 9755).", "ωB97M-V single point of a molecule in our DFT code, with a search for lower electronic states, 2 runs (2 to 3 atoms): 39 to 44 s each on 8 vCPUs (AMD EPYC 9755, Intel Xeon).", "HSE06-D3(BJ) single point in our DFT code, with a search for lower electronic states (162 atoms): 15 s on one H200.", "ωB97M-V single point in our DFT code, with a search for lower electronic states (162 atoms): 23 s on one H200.", "rev-vdW-DF2 single points on 4 structures in our DFT code, with a search for lower electronic states (165 atoms): 211 s on 16 vCPUs (AMD EPYC).", "RPBE single points on 4 structures in our DFT code, with a search for lower electronic states (165 atoms): 183 s on 16 vCPUs (Intel Xeon 6975P-C).", "HSE06-D3(BJ) single points on 4 structures in our DFT code, with a search for lower electronic states (165 atoms): 97 s on one H100.", "ωB97M-V single points on 4 structures in our DFT code, with a search for lower electronic states (165 atoms): 7,339 s on 16 vCPUs (Intel Xeon).", "r²SCAN+rVV10 force constants by finite differences in our DFT code, 5 runs (162 to 165 atoms): 668 to 1,920 s each on 16 vCPUs (AMD EPYC, Intel Xeon, Intel Xeon Platinum 8259CL).", "r²SCAN+rVV10 force constants by finite differences in our DFT code, 2 runs (2 to 3 atoms): 62 to 64 s each on 8 vCPUs (AMD EPYC, Intel Xeon)."]}